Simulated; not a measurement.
{"formula": "Cu2ZnTeO6", "space_group": "C2/c", "property": "magnetic ground state among collinear orders", "method": {"name": "r²SCAN", "program": "dft", "known_error": "On insulators without a U in our tests, it told rightly whether a magnet has a net moment or is an antiferromagnet in 124 of 135, missed measured ordered moments by 0.4 μB on average, and gave an order to 9 of 22 that really have none. Its competing phases and elements may have used one too. Put on one zero, their energies agreed within 0.13 meV per atom in nine of ten, but about one magnetic run in fifty ended in another state."}, "notes": ["The moments are spins alone, and a site's is that within a sphere whose radius is about 0.4 of its atom's shortest bond.", "A label such as O1 counts that element's sites, in the structure's order.", "The values with spin–orbit coupling rest on a further run, with no atom moved and the spins started along c. All the others leave it out."], "caution": "Some of these results are doubtful; see the notes after them.", "structure": {"cell": {"a": 9.755, "b": 7.592, "c": 7.001, "beta": 104.87}, "sites": [["Cu", "8f", 0.1735, -0.0123, 0.068], ["Zn", "4e", 0, 0.3468, 0.25], ["Te", "4e", 0, 0.7424, 0.25], ["O", "8f", -0.0236, 0.2054, 0.0147], ["O", "8f", 0.1309, 0.4489, 0.8219], ["O", "8f", 0.1546, 0.0888, 0.8163]], "relaxed_in": "r²SCAN", "starting_structure": "a calculated one from the Alexandria database"}, "values": {"magnetic_order": "antiferromagnetic", "kind_of_order_is_decided_in_this_method": true, "net_moment_μB_per_formula_unit": 0.0, "site_moments_μB": {"Cu": [0.63, -0.63], "O1": [0.06, -0.06], "O2": [0.04, -0.04]}, "with_spin_orbit": {"sizes_of_spin_moments_μB": {"Cu": 0.63}}, "without_it_on_the_same_k_points": {"sizes_of_spin_moments_μB": {"Cu": 0.63}}, "list_of_orders": [{"order": "the ground state's order (spins opposed in none of the Cu–Cu pairs at 3.31 Å, all at 3.48 Å and all at 4.07 Å)", "energy_meV_per_magnetic_atom": -41}, {"order": "spins opposed in none of the Cu–Cu pairs at 3.31 Å, all at 3.48 Å and none at 4.07 Å", "energy_meV_per_magnetic_atom": -41}, {"order": "spins opposed in all of the Cu–Cu pairs at 3.31 Å, all at 3.48 Å and all at 4.07 Å", "energy_meV_per_magnetic_atom": -30}, {"order": "spins opposed in all of the Cu–Cu pairs at 3.31 Å, all at 3.48 Å and none at 4.07 Å", "energy_meV_per_magnetic_atom": -29}, {"order": "parallel spins", "energy_meV_per_magnetic_atom": 0}]}, "ground_state": {"method": "r²SCAN", "program": "dft", "energy_above_hull_meV_per_atom": 42}, "notes_on_the_results": {"notes": ["By their coarse meshes of k-points, the list's energies can be several meV off.", "The crystal's relaxation moved far from the starting structure.", "Spins are parallel out to 3.28 Å, and opposed in all of the Cu–Cu pairs at 3.51 Å and in all at 4.11 Å. The spins form (1 0 −1) layers 1.3 to 1.8 Å apart, two up and two down.", "This is the lowest state found from 11 collinear starts. The list's distances and energies, per Cu, are from rougher runs with fewer k-points, on the structure relaxed from parallel spins. With the two compared states relaxed and with the full k-points, this state lies 45 meV per Cu below parallel spins. The list leaves out further states, from −27 up.", "Without a U, the gap in r²SCAN of a compound with moments on an open d shell can be several times too narrow."]}}